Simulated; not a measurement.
{"formula": "CuGaO2", "space_group": "R-3m", "property": "vacancy", "of": {"defect": "O vacancy", "charge": 0}, "method": {"name": "r²SCAN supercell, relaxed in a fixed cell", "program": "dft", "known_error": "In 25 pure metals the vacancy's energy was 0.3 eV from the measured one on average and up to 1.1 eV off, and O's in twelve oxides 0.8 eV and up to 1.9; no alloy or metallic compound was checked, and of magnetic compounds only two oxides, whose O vacancies were 0.3 and 0.9 eV too high."}, "notes": ["It is in a supercell of 100 atoms that repeats every 10.3 Å.", "In the compound the chemical potential of O is at most its element's, and wherever it is lower, the vacancy costs less by as much.", "Only the neutral defect was calculated, though in a crystal with a gap a charged one may cost less.", "The remaining notes are on the crystal's structure and ground state.", "r²SCAN puts Cu's and Ag's filled d levels too high, so such a compound's gap is typically 0.8 to 1.5 eV too narrow, and can close."], "structure": {"cell": {"a": 2.966, "c": 17.148}, "sites": [["Cu", "3a", 0, 0, 0], ["Ga", "3b", 0, 0, 0.5], ["O", "6c", 0, 0, 0.1079]], "relaxed_in": "r²SCAN", "starting_structure": "a calculated one from the Materials Project"}, "values": {"formation_energy_with_its_atom_put_in_its_element_eV": 5.0, "the_same_with_no_atom_moved_eV": 5.33, "element_as": "O₂ molecules", "change_of_net_moment_muB": 0.0}, "ground_state": {"method": "r²SCAN", "program": "dft", "energy_above_hull_meV_per_atom": 0, "magnetic_order": "none"}, "notes_on_the_results": {"notes": ["Relaxing moves the nearest atoms: 1 Cu by 0.42 Å inwards; 3 Ga by 0.06 Å inwards on average. The distances that shorten by 0.4 Å or more, to under 3.6 Å, are 3 Cu–Ga from 3.33 to 2.90 Å.", "The crystal's gap in r²SCAN is 1.30 eV, and the vacancy leaves no level deep in it, and no free electrons or holes. Its filled levels lie in the valence band or near it, so any electrons that it frees lie that low, which doesn't rule out a deep donor.", "A learned potential (PET-OMat) gave DFT its first guess, and found no other low minimum by pushing the atoms around this vacancy. From the undistorted crystal, DFT reached the same energy."]}, "run_times": {"this_property": ["The learned potential PET-OMat, relaxations of a supercell with a vacancy (99 atoms, 1 defect position): 60 s on 16 vCPUs (AMD EPYC).", "r²SCAN relaxation in a fixed cell, 3 runs (2×2×2 k-mesh): from 3.6 min to 4.6 min (both of those: 99 atoms, 6 steps) on 16 vCPUs (AMD EPYC), summing to 12 min.", "r²SCAN single point, 6 runs (99 atoms): from 48 s (2×2×2 k-mesh) to 2.2 min (2×2×2 k-mesh, spin-polarised) on 16 vCPUs, summing to 10 min.", "r²SCAN single point, 2 runs (4 atoms): 1 s (200 k-points) and 2 s (675 k-points) on 4 vCPUs (AMD EPYC).", "Together these used 6.2 vCPU-hours.", "Its runs, timed or not, include those on the perfect crystal, but not any shared ones behind its element's energy."]}}